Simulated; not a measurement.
{"formula": "Dy2Zn17", "space_group": "R-3m", "property": "orbital make-up of the electronic states", "method": {"name": "r²SCAN, with Löwdin's projections of the states", "program": "our DFT code", "known_error": "In our tests on 61 crystals, our DFT code and VASP agreed within 0.05 eV on a centre and 1 point on a share nine times in ten, but another choice of orbitals often changes a share by 10 to 60% of itself, and typically moves a centre by 0.1 eV, or by 0.3 for an early metal's d and 0.7 for a metal's p."}, "notes": ["Our DFT code projects the states on free atoms' orbitals, made orthogonal by Löwdin's method, and our own script averages over energy, so counts and shares are approximate.", "A shell's centre is the mean energy of the middle 80% of its filled states, over all its element's atoms, and its marks are the means around their 10% and 90% points. Its count includes its share of the bonds, so a formally empty shell has one too.", "In our tests against measurement (in arXiv:1505.05245 and arXiv:2007.11150), r²SCAN put the d states of Zn and Cd 1.6 to 3.2 eV too high.", "Energies are from the Fermi level, and states are counted down to −17 eV. A shell may have gaps between its marks, so its centre is a mean and needn't be a level. Weight in a distant band can pull a mark far out, and the centre too.", "Densities of states are of both spins, and are converged to about 5%, except beside narrow peaks and in dips. Those at the Fermi level are averaged over about 0.1 eV, so beside a steep edge they take in its tail.", "The d shell of Dy is wide enough to take in part of the neighbours' states, so its weight in the filled states and at the Fermi level can be too high.", "The remaining notes are on the crystal's structure and ground state.", "Dy is calculated as trivalent, with its 4f electrons held in the core, so their moment and levels are left out. Its PAW file is pslibrary's, regenerated with an added f projector that was set by agreement with VASP."], "caution": "Some of these results are doubtful; see the notes after them.", "structure": {"cell": {"a": 8.838, "c": 12.956}, "sites": [["Dy", "6c", 0, 0, 0.3351], ["Zn", "6c", 0, 0, 0.0993], ["Zn", "9d", 0.5, 0, 0.5], ["Zn", "18f", 0.2962, 0, 0], ["Zn", "18h", 0.1624, 0.8376, 0.4864]], "relaxed_in": "r²SCAN", "starting_structure": "a measured one from the Crystallography Open Database"}, "values": {"filled_shells": {"Dy 5d": {"electrons_per_atom": 3.2, "centre_eV": -2.18, "lower_mark_eV": -6.8, "upper_mark_eV": -0.4}, "Zn 3d": {"electrons_per_atom": 10.0, "centre_eV": -7.8, "lower_mark_eV": -8.5, "upper_mark_eV": -7.2}}, "states_at_the_fermi_level_per_eV_per_atom": 0.21, "mean_states_per_eV_per_atom_in_ranges_from_the_fermi_level": {"−1.5 to 0 eV": 0.32, "−0.3 to 0 eV": 0.25, "0 to 0.3 eV": 0.19, "0 to 1.5 eV": 0.2}, "shares_at_the_fermi_level_percent": {"Dy 5d": 33, "Zn 3d": 2, "the rest": 65}, "states_at_the_fermi_level_per_eV_per_atom_of_its_element": {"Dy 5d": 0.64, "Zn 3d": 0.005}}, "ground_state": {"method": "r²SCAN", "program": "our DFT code", "energy_above_hull_meV_per_atom": 0, "magnetic_order_without_4f_moments": "none"}, "notes_on_the_results": {"notes": ["Within 1.5 eV of the Fermi level the density of states, per eV and atom and averaged over about 0.1 eV, is highest (0.41) at −1.30 eV. Within 1.5 eV of the Fermi level it is lowest (0.15) at +0.70 eV.", "The rest of the states lies in shells that aren't named, such as most elements' outer s, or in no orbital, as between the atoms. At the Fermi level it is so large that the named shells are a poor description. Most metals' empty p shells aren't projected on, so their neighbours' counts and shares take in part of that weight."]}, "run_times": {"this_property": ["Our DFT code, r²SCAN single point with density of states (19 atoms, 6×6×6 k-mesh, 10×10×10 k-mesh for the density of states): 42 s on 16 vCPUs (AMD EPYC)."]}}